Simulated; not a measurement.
{"formula": "La2AuScTe5", "space_group": "Cmc2_1", "property": "point defect", "of": {"defect": "Te vacancy", "site": ["Te", "4a", 0, 0.042, 0.6249]}, "method": {"name": "DD-RSH-CAM supercell at one k-point, with the atoms held where r²SCAN+rVV10 left them after a search in PBEsol, and corrected for its size", "program": "VASP 6.6.1, with our DFT code for the band gap and the permittivities, and pydefect 0.10.1 for the correction", "known_error": "Seven anion vacancies' levels were 0.2 eV from measured ones on average."}, "notes": ["VASP then ran DD-RSH-CAM on three of the defect's structures and on the perfect cell, with the atoms held. Those are the states that were stable in r²SCAN or might become so, and the hybrid hasn't tested any other charge. The valence-band top is the perfect cell's highest level, moved by r²SCAN's step from its k-point to the true top, and the gap of 0.4 eV is DD-RSH-CAM's by our DFT code. These values leave out spin–orbit coupling, which hardly changes the ground state's gap. DD-RSH-CAM's share of exact exchange falls from 100% at short range to 7% at long range, which is the inverse of the crystal's electronic permittivity, and is half way between at 0.4 Å. Where a band edge is made of d levels whose shell isn't full, DD-RSH-CAM's gap can be far too wide: by 1 to 3 eV in the monoxides from MnO to NiO (Liu et al., 2020, J. Phys.: Condens. Matter 32, 015502). In our tests it is 0.7 eV too wide in TiO₂, whose shell is empty, and in LiCoO₂, whose cobalt has no moment, it is 6.5 eV where HSE06 gives 4.2.", "Only the nearest neighbours are listed, so longer bonds may be left out.", "The remaining notes are on the crystal's structure and ground state.", "The ground state's band edges weren't searched for again with spin–orbit coupling, so its gap with that may be too wide. The ground state's two gaps alone don't show whether spin–orbit coupling has inverted the bands.", "Without spin–orbit coupling, a narrow gap in r²SCAN+rVV10 of a compound of Sb, Te, Hg or Tl can be too wide as well as too narrow."], "caution": "Some of these results are doubtful; see the notes after them.", "structure": {"cell": {"a": 4.347, "b": 18.966, "c": 12.997}, "sites": [["La", "4a", 0, 0.115, 0], ["La", "4a", 0, 0.1242, 0.3813], ["Au", "4a", 0, 0.4252, 0.2371], ["Sc", "4a", 0, 0.1871, 0.6803], ["Te", "4a", 0, 0.042, 0.6249], ["Te", "4a", 0, 0.2898, 0.0283], ["Te", "4a", 0, 0.3007, 0.343], ["Te", "4a", 0, 0.3484, 0.6885], ["Te", "4a", 0, 0.499, 0.9164]], "relaxed_in": "r²SCAN+rVV10", "starting_structure": "a calculated one from the Alexandria database"}, "values": {"host_band_gap_eV": 0.43, "stable_charges": [0], "transition_levels": []}, "ground_state": {"method": "r²SCAN+rVV10", "program": "our DFT code", "energy_above_hull_meV_per_atom": 37, "magnetic_order": "none"}, "notes_on_the_results": {"notes": ["Those differ slightly, which adds to the error of any difference between the runs, and can by itself fail a check.", "Charges from +2 to −2 were calculated, in a supercell of 54 atoms whose images lie 11.5 Å apart. There, at one mean-value k-point, away from Γ, VASP relaxed 13 defect structures with PBEsol, and then, with r²SCAN+rVV10, the best at each charge that the defect held. A relaxation stops, often at its first step in the second functional, once it is predicted to gain under 4 meV more in the first or 8 meV in the second, and that gain is counted. One that runs out of steps may have up to 50 meV left. The size correction (after Kumagai and Oba) uses a static permittivity taken as 21 to 22 by axis. In our DFT code's perturbation theory with r²SCAN a polar vibration is too near zero in frequency to fix the permittivity, and that vibration is taken as real and very soft. That functional gives this crystal a direct gap of only 0.16 eV, so the permittivity is a rough one, from a coarse k-mesh that avoids the points of high symmetry. Of three sites it is on the one that is lowest at a charge of +2, by 0.64 and 0.99 eV in PBEsol. Its other charges were started only there, and on another site its levels may differ. Of the five sites that Te has, only three were calculated.", "The defect is neutral at every Fermi level, with no level found in the gap. No positive state was found to be stable in the gap (though the crossing (+1/0) lies only 0.25 eV inside the valence band). No negative state was found to be stable in the gap (though the crossing (0/−1) lies only 0.27 eV inside the conduction band).", "Counting from the valence-band top, the study from r²SCAN+rVV10's energies, in HSE06's gap of 0.4 eV, has no level in the gap.", "At a charge of 0, one Au atom nearby moves 1.5 Å, and then has 1 Au at 2.58 Å, 1 Te at 2.69 Å, 1 Sc at 2.96 Å and 1 La at 3.29 Å, while one other Au atom moves 0.9 Å towards the site.", "Much of the conduction-band bottom lies on La, whose 4f levels r²SCAN+rVV10 misplaces, so the defect's levels are less sure than usual."]}, "run_times": {"this_property": ["Our DFT code, r²SCAN DFPT permittivity and Born charges with their ground state (18 atoms, 80 k-points, further k-points of its own for the field's response): 6.0 min on 16 vCPUs (Intel Xeon).", "Our DFT code, RPA@r²SCAN dielectric matrix at one q-point with its ground state (18 atoms, 3 k-points, 2,235 empty bands, 100 eV screening cutoff): 4.5 min on 16 vCPUs (Intel Xeon).", "Our DFT code, DD-RSH-CAM single point (18 atoms, 48 k-points): 8.6 min on 32 vCPUs (Intel Xeon).", "Our DFT code, DD-RSH-CAM's screened stand-in single point with band energies (18 atoms, 48 k-points, bands at 4 k-points): 8.9 min on 32 vCPUs (Intel Xeon).", "Our DFT code, r²SCAN single point, 2 runs (18 atoms): 29 s (20 k-points) and 60 s (80 k-points) on 4 vCPUs (AMD EPYC).", "Our DFT code, r²SCAN single point with band energies, 2 runs (18 atoms, 80 k-points): 11 s (bands at 4 k-points) and 44 s (bands at 69 k-points) on 16 vCPUs (AMD EPYC).", "Our DFT code, r²SCAN single point with band energies (18 atoms, 60 k-points, bands at 4 k-points): 58 s on 4 vCPUs (Intel Xeon).", "Our DFT code, HSE06 single point (18 atoms, 48 k-points): 9.2 min on 32 vCPUs (Intel Xeon).", "Our DFT code, HSE06 single point with band energies (18 atoms, 48 k-points, bands at 4 k-points): 20 min on 32 vCPUs (Intel Xeon).", "Our DFT code, r²SCAN DFPT permittivity and Born charges with their ground state (18 atoms, 20 k-points): 5.5 min on 16 vCPUs (AMD EPYC).", "Our DFT code, r²SCAN DFPT Γ-point phonons with their ground state (18 atoms, 20 k-points): 52 min on 16 vCPUs (AMD EPYC).", "pydefect, finite-size charge corrections, 16 runs: 1 to 3 s each on 4 vCPUs, summing to 27 s.", "Its runs, timed or not, include those on the perfect crystal, and the semilocal search for the defect's structures."]}}